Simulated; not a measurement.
{"formula": "YMg11In", "space_group": "C2/m", "property": "electric field gradients and quadrupole couplings", "method": {"name": "r²SCAN", "program": "dft", "known_error": "In our tests on 74 crystals, 83 quadrupole couplings of various elements lay typically 10% from the measured ones, and within 25% four times in five, though small ones can be far off."}, "notes": ["The gradients are for atoms at rest. Vzz is the tensor's principal value of largest size. A coupling is the size of eQVzz/h, for the isotope's tabulated quadrupole moment Q (Stone, IAEA, INDC(NDS)-0833, 2021). A site's number counts its element's sites in the structure's order.", "Spin–orbit coupling is left out, which can move the gradients at and beside In. In our tests it moved some heavy elements' by next to nothing, and Bi's in Bi₂Se₃ by over half."], "caution": "Some of these results are doubtful; see the notes after them.", "values": {"sites": {"Y": {"Vzz_1e21_V_per_m2": 2.89, "asymmetry": 0.65}, "Mg1": {"Vzz_1e21_V_per_m2": -0.39, "asymmetry": 0.71, "isotope": "25Mg", "quadrupole_coupling_size_MHz": 1.87, "highest_NQR_line_MHz": 0.519}, "Mg2": {"Vzz_1e21_V_per_m2": 0.5, "asymmetry": 0.81, "isotope": "25Mg", "quadrupole_coupling_size_MHz": 2.41, "highest_NQR_line_MHz": 0.659}, "Mg3": {"Vzz_1e21_V_per_m2": 0.56, "asymmetry": 0.5, "isotope": "25Mg", "quadrupole_coupling_size_MHz": 2.67, "highest_NQR_line_MHz": 0.768}, "Mg4": {"Vzz_1e21_V_per_m2": 0.57, "asymmetry": 0.43, "isotope": "25Mg", "quadrupole_coupling_size_MHz": 2.73, "highest_NQR_line_MHz": 0.792}, "In": {"Vzz_1e21_V_per_m2": -4.88, "asymmetry": 0.09, "Vzz_axis": "at 36° to its shortest bond (to Mg)", "isotope": "115In", "quadrupole_coupling_size_MHz": 91.2, "highest_NQR_line_MHz": 15.2}}}, "structure": {"cell": {"a": 5.839, "b": 14.469, "c": 7.727, "beta": 111.49}, "sites": [["Y", "2a", 0, 0, 0], ["Mg", "2c", 0, 0, 0.5], ["Mg", "4e", 0.25, 0.25, 0], ["Mg", "8j", 0.1078, 0.3949, 0.211], ["Mg", "8j", 0.1728, 0.1759, 0.3524], ["In", "2d", 0, 0.5, 0.5]], "relaxed_in": "r²SCAN", "starting_structure": "a calculated one from the Alexandria database"}, "ground_state": {"method": "r²SCAN", "program": "dft", "energy_above_hull_meV_per_atom": 52, "magnetic_order": "none"}, "notes_on_the_results": {"notes": ["By Löwdin's projections, In's p orbital along the axis of Vzz holds 1.32 electrons, and the two across it 1.27 each on average. These counts move charge from anions to cations, so they compare only between sites with like neighbours, and to about 0.03 electron. In our tests an imbalance of under 0.2 electron followed the gradient poorly.", "At Y, Mg1, Mg2, Mg3 and Mg4, a coarser mesh of k-points may change the gradient by up to a quarter, or by 0.04 × 10²¹ V/m² where it is small.", "Where the asymmetry is near 1, Vzz's sign and axis say little."]}, "run_times": {"this_property": ["r²SCAN single point with electric field gradients, 2 runs (13 atoms): 15 s (375 k-points) and 19 s (768 k-points) on 16 vCPUs (AMD EPYC).", "r²SCAN single point (13 atoms, 375 k-points): 21 s on 16 vCPUs (AMD EPYC).", "Together these used 15 vCPU-minutes."]}}